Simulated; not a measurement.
{"formula": "In3S4", "space_group": "Fd-3m", "property": "phonon-limited electrical resistivity", "method": {"name": "Harmonic phonons and their coupling to the electrons by linear response in r²SCAN, without spin–orbit coupling, and then the Boltzmann equation, whose result our own script scales to the converged plasma energy", "program": "dft", "known_error": "In our tests it gave 0.35 to 1.6 times the measured resistivities of 37 compounds, and typically 0.85 times."}, "notes": ["The mesh of phonons stands for a supercell 11 Å wide. The electrons' smearing of 0.4 eV, with which the phonons were calculated, can hide a weak charge-density wave. For the sums over the Fermi surface, the phonons and their coupling were interpolated onto a much denser mesh.", "In our tests on 20 superconductors, λ in r²SCAN was typically 1.5 times the value inferred from experiment.", "The remaining notes are on the crystal's structure and ground state.", "A real form can lie above another if it is made at high pressure or temperature. DFT can also misrank two forms, as r²SCAN puts rutile above anatase, and hcp Co above bcc."], "caution": "Some of these results are doubtful; see the notes after them.", "values": {"resistivity_300K_microohm_cm": 150, "resistivity_rise_300K_percent_per_K": 0.35, "resistivity_77K_microohm_cm": 28, "resistivity_of_8nm_wire_along_best_of_three_axes_300K_microohm_cm": 170, "current_weighted_mean_free_path_300K_nm": 1.8, "drude_lifetime_300K_fs": 2.7, "electronic_thermal_conductivity_by_wiedemann_franz_300K_W_per_m_K": 5.0, "plasma_energy_eV": 3.5, "root_mean_square_fermi_speed_1e6_m_per_s": 0.6, "states_of_both_spins_at_fermi_level_per_eV_per_atom": 0.32, "electron_phonon_coupling_lambda": 1.47, "transport_electron_phonon_coupling": 1.61, "phonon_energy_below_which_half_of_the_transport_coupling_lies_meV": 7.7, "phonon_energy_below_which_half_of_the_resistivity_at_77K_lies_meV": 6.4}, "structure": {"origin_choice": 2, "cell": {"a": 11.052}, "sites": [["In", "8a", 0.125, 0.125, 0.125], ["In", "16d", 0.5, 0.5, 0.5], ["S", "32e", 0.2585, 0.2585, 0.2585]], "relaxed_in": "r²SCAN", "starting_structure": "a calculated one from the Materials Project"}, "ground_state": {"method": "r²SCAN", "program": "dft", "energy_above_hull_meV_per_atom": 74, "magnetic_order": "none"}, "notes_on_the_results": {"notes": ["In μΩ cm, the resistivity is 1207 times the transport coupling, λ_tr, over the square of the plasma energy in eV, times 0.97 for how fully 300 K excites the phonons, and times 0.97 for the rest: the current favours the states that scatter least, and the bands change within kT of the Fermi level. The rise with temperature and the value at 77 K are by Ziman's formula, which at 77 K lay 10 to 80% above the full Boltzmann equation in our tests.", "The mean free path is so short that a real crystal's resistivity would begin to saturate, below the value given. The wire is a square one along an edge of the cubic cell, whose walls scatter every electron diffusely. Wires in other directions may differ: in our two tests on cubic metals, they gave up to 7% more in NiAl, and about twice as much in ReO₃.", "The mean free path isn't scaled to the converged plasma energy, and its convergence with the mesh for the Fermi surface wasn't checked. With an eighth of the points on the mesh for the Fermi surface, the resistivity comes out 5% lower, and the wire's differs by 1%. That is usually mostly the coarser mesh's own error, and no error bar. The full mesh's density of states is within 3% of the converged one. The phonons' own mesh wasn't refined. At q = (0.5, 0.5, 0.5) in the reciprocal axes of the cell that is given, where a distortion would double the primitive cell, the phonons are merely interpolated, so an instability there could be missed.", "Its λ is over 1.3, and one so large is often overstated. In our test, three compounds with one got about two to four times the λ that measurements give. The resistivity rises with λ.", "The remaining notes are on the crystal's structure and ground state.", "Another structure of this formula, one from Alexandria in space group R-3m, lies 17 meV per atom below the crystal."]}, "run_times": {"this_property": ["r²SCAN single point, 2 runs (14 atoms): 8 s (3×3×3 k-mesh) and 14 s (7×7×7 k-mesh) on 4 vCPUs (AMD EPYC).", "r²SCAN relaxation (14 atoms, 5×5×5 k-mesh, 3 steps): 6 s on 16 vCPUs (AMD EPYC).", "r²SCAN DFPT electron–phonon coupling with its ground state, Boltzmann resistivity and Eliashberg equations (14 atoms, 108 k-points, 4-point q-mesh, 2,048-point fine k- and q-mesh): 45 min on 16 vCPUs (AMD EPYC).", "Together these used 12 vCPU-hours."]}}